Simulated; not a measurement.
{"formula": "Ba2ErRuO6", "space_group": "Fm-3m", "property": "lattice thermal conductivity", "of": {"temperature_K": 300}, "method": {"name": "the phonons' Boltzmann equation with three-phonon, four-phonon and isotope scattering but none by spins, and wave-like tunnelling between branches, on forces from r²SCAN", "program": "Our DFT code, phono3py 4.13 and FourPhonon 1.3, with our own scripts for the force constants", "known_error": "In our test of r²SCAN near 300 K on 44 crystals that are bonded in three dimensions, it lay typically 13% above single crystals' measured values and 50% above polycrystals', and one in ten was off by a factor of 2. None of those was a metal or a magnet, or held hydrogen."}, "notes": ["The crystal is taken as perfectly ordered, and any mixing of its elements on one kind of site, as in a solid solution, would usually lower the conductivity, and greatly if their masses differ widely.", "The conductivity is a mean over directions, for the perfect lattice as it is at 0 K, whether or not that survives to this temperature.", "The force constants were fitted to the forces in 26 randomly displaced supercells, with Born charges found by perturbation theory in our DFT code with PBEsol+U, on the crystal as relaxed in that, with a U of 3.5 eV on Ru.", "The strongest bonds set the cubic forces' share, which says little of a loosely held atom.", "The carriers' medians are weighted by the heat that each mode carries, and that of the free path needn't be the product of the other two. These medians follow whichever modes still carry the heat, so more scattering can raise them.", "Branches are counted from the lowest at each wavevector.", "The phonons' mesh has 729 wavevectors, and a listed mode's share of the heat is that of all its equivalent wavevectors together. The modes nearest Γ also stand for the longer waves that the mesh misses, so their shares, and those of the lowest frequencies, depend on the mesh.", "Tunnelling between branches is in the conductivity, and is left out of the shares of the heat and of the medians.", "The 4f levels of Er, which scatter phonons and hold heat in a real crystal, are left out.", "The heat capacity and the diffusivity too are the vibrations' alone.", "Wavevectors q are in the reciprocal axes of the conventional cell.", "Our tests of these vibrations against measurement had no crystal with a partly filled 4f shell in the core.", "The remaining notes are on the crystal's structure and ground state.", "Er is calculated as trivalent, with its 4f electrons held in the core, so their moment and levels are left out. Its PAW file is pslibrary's, regenerated with an added f projector that was set by agreement with VASP.", "r²SCAN can choose the wrong magnetic order, or give one to a crystal that really has none."], "caution": "The crystal's structure or ground state is in some doubt; see the notes after the results.", "values": {"conductivity_W_per_m_K": 7.3, "isotopically_pure_conductivity_W_per_m_K": 7.4, "conductivity_in_100_nm_grains_W_per_m_K": 5.2, "frequency_below_which_heat_is_carried_in_100_nm_grains_cm-1": {"50%": 126, "90%": 219}, "percent_of_heat_by_the_lowest_three_branches_in_100_nm_grains": 39, "lattice_thermal_diffusivity_mm2_per_s": 3.1, "isochoric_heat_capacity_MJ_per_m3_K": 2.38, "heat_carriers": {"median_free_path_nm": 15, "median_speed_km_per_s": 2.8, "median_lifetime_ps": 7.9, "percent_of_heat_capacity_that_carries_half_the_heat": 2.3}, "frequency_below_which_heat_is_carried_cm-1": {"50%": 82, "90%": 178}, "percent_of_heat_by_frequency_cm-1": {"0 to 50": 29, "50 to 100": 26, "100 to 150": 26, "150 to 200": 11, "200 to 250": 2, "250 to 300": 2, "over 300": 4}, "percent_of_heat_by_branch": {"1": 16, "2": 16, "3": 22, "4": 1, "5": 0, "6": 1, "7 to 30": 44}, "modes_that_carry_the_most_heat": [{"branch": 3, "at": "q = (1/9, 1/9, 1/9)", "equivalent_wavevectors": 8, "frequency_cm-1": 44, "speed_km_per_s": 5.5, "lifetime_ps": 36, "percent_of_heat": 9.0}, {"branch": 3, "at": "q = (2/9, 0, 0)", "equivalent_wavevectors": 6, "frequency_cm-1": 55, "speed_km_per_s": 5.6, "lifetime_ps": 28, "percent_of_heat": 5.1}, {"branch": 1, "at": "q = (1/9, 1/9, 1/9)", "equivalent_wavevectors": 8, "frequency_cm-1": 28, "speed_km_per_s": 3.4, "lifetime_ps": 45, "percent_of_heat": 4.2}, {"branch": 2, "at": "q = (1/9, 1/9, 1/9)", "equivalent_wavevectors": 8, "frequency_cm-1": 28, "speed_km_per_s": 3.4, "lifetime_ps": 45, "percent_of_heat": 4.2}, {"branch": 3, "at": "q = (1/3, 1/9, 1/9)", "equivalent_wavevectors": 24, "frequency_cm-1": 82, "speed_km_per_s": 4.2, "lifetime_ps": 12, "percent_of_heat": 3.6}, {"branch": 3, "at": "q = (2/9, 2/9, 0)", "equivalent_wavevectors": 12, "frequency_cm-1": 71, "speed_km_per_s": 4.8, "lifetime_ps": 14, "percent_of_heat": 3.0}, {"branch": 2, "at": "q = (1/3, 1/9, 1/9)", "equivalent_wavevectors": 24, "frequency_cm-1": 47, "speed_km_per_s": 2.8, "lifetime_ps": 17, "percent_of_heat": 2.3}, {"branch": 2, "at": "q = (2/9, 0, 0)", "equivalent_wavevectors": 6, "frequency_cm-1": 27, "speed_km_per_s": 2.9, "lifetime_ps": 42, "percent_of_heat": 2.0}], "heat_capacity_weighted_anharmonic_linewidth_percent_of_frequency": 1.6, "cubic_forces_at_classical_thermal_displacements_percent_of_harmonic": 16, "four_phonon_percent_of_heat_carrying_phonons_scattering": 14, "tunnelling_percent_of_conductivity": 4}, "structure": {"cell": {"a": 8.313}, "sites": [["Ba", "8c", 0.25, 0.25, 0.25], ["Er", "4a", 0, 0, 0], ["Ru", "4b", 0.5, 0.5, 0.5], ["O", "24e", 0.2645, 0, 0]], "relaxed_in": "r²SCAN", "starting_structure": "a calculated one from the Materials Project"}, "ground_state": {"method": "r²SCAN", "program": "our DFT code", "energy_above_hull_meV_per_atom": 0, "magnetic_order_without_4f_moments": "antiferromagnetic"}, "notes_on_the_results": {"notes": ["The forces are those of the antiferromagnetic state that was calculated, at 0 K. Its spins then have less symmetry than the crystal, so the fit averages the force constants over their domains, and misses the harmonic forces by 1.7%. Heat that the spins carry is left out, and so is their scattering of phonons. That scattering would lower the lattice's part, above all where the spins are disordered. In our test at 300 K, MnF₂, MnO and MnTe, and NiO and Fe₂O₃ with a U, came out at 0.7 to 1.4 times their measured conductivities, but Cr₂O₃ at 3.4 times.", "The conductivity would be 19% higher without four-phonon scattering, and 1% lower in the relaxation-time approximation.", "Our own correction for the longest sound waves, which phono3py's mesh samples poorly, gives 12% of the conductivity.", "The grains' walls are taken to scatter every phonon. The conductivity in grains includes 0.28 W/(m K) of tunnelling, which was calculated again with the walls' scattering added to the modes' widths.", "Tunnelling isn't calculated again for the mean values without four-phonon scattering and with one isotope of each element, but is held at 0.29 W/(m K).", "By the fitted force constants, the lowest optical mode at Γ is 88 cm⁻¹, with 100% of its kinetic energy on O; and the lowest mode of the waves that double the cell, at L, is 82 cm⁻¹, moving the atoms mostly across the wavevector, with 80% of its kinetic energy on Ba and 18% on Er. A mode can be low because its atoms are heavy, so these shares needn't show which atom is held most loosely.", "A separate calculation of its harmonic spectrum, by frozen waves, found no imaginary mode at its own wavevectors.", "The remaining notes are on the crystal's structure and ground state.", "Without a U, the gap in r²SCAN of a compound with moments on an open d shell can be several times too narrow.", "The ground state leaves out spin–orbit coupling, which is strong on Ru, and can change or remove the moments, and with them the order and any gap."]}, "run_times": {"this_property": ["Drawing of randomly displaced supercells: 1 s on 4 vCPUs (AMD EPYC).", "Our DFT code, r²SCAN single point, 30 runs (spin-polarised): from 17 s (60 atoms, 2×2×2 k-mesh) to 80 s (100 atoms, 2×2×2 k-mesh) on 16 vCPUs, summing to 20 min.", "Our DFT code, PBEsol+U single point, 2 runs (20 atoms, spin-polarised): 12 s (36 k-points) and 27 s (150 k-points) on 4 vCPUs (AMD EPYC).", "Our DFT code, PBEsol+U single point (20 atoms, 256 k-points, spin-polarised): 15 s on 16 vCPUs (AMD EPYC).", "Our DFT code, PBEsol+U relaxation (20 atoms, 64 k-points, spin-polarised, 6 steps): 33 s on 16 vCPUs (AMD EPYC).", "Our DFT code, PBEsol+U single point with band energies (20 atoms, 150 k-points, bands at 68 k-points, spin-polarised): 18 s on 16 vCPUs (AMD EPYC).", "Our DFT code, PBEsol+U single point with band energies (20 atoms, 150 k-points, bands at 12 k-points, spin-polarised): 34 s on 4 vCPUs (AMD EPYC).", "Our DFT code, PBEsol+U DFPT permittivity and Born charges with their ground state (20 atoms, 96 k-points, 384-point k-mesh for the field's response in a reduced basis, spin-polarised): 3.3 min on 16 vCPUs (AMD EPYC).", "phono3py and FourPhonon, phonon Boltzmann transport with three-phonon scattering and randomly sampled four-phonon processes, after a fit of force constants to given forces (10 atoms, 729 three-phonon q-points): 78 s on 16 vCPUs (Intel Xeon).", "Together these used 6.8 vCPU-hours."]}}